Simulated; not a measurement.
{"formula": "Ca5Ge2N6", "space_group": "C2/c", "property": "relaxed structure and formation energy", "method": {"name": "r²SCAN", "program": "dft", "known_error": "On compounds other than oxides and halides in our tests, it missed measured formation enthalpies by 0.06 eV per atom and volumes by 1.6% on average. Its competing phases and elements may have used any of our builds. Put on one zero, their energies agreed within 0.13 meV per atom in nine of ten, but about one magnetic run in fifty ended in another state."}, "notes": ["A learned potential took the relaxation's first steps, and DFT finished it. No distortion of lower symmetry was looked for, except any that an order of spins or orbitals brings, so the crystal may be unstable against one.", "The hull is built from a list of measured and predicted phases of these elements, in the same method. Most of those were relaxed by a learned potential and then loosely by DFT, which in a few left the potential's cell as it was.", "A label such as Ca1 counts that element's sites, in the structure's order.", "The formation energy is relative to fcc Ca, diamond Ge and N₂ molecules.", "The relaxed crystal is itself among the listed phases, one from the Materials Project.", "The gap in r²SCAN is typically 20 to 30% too narrow, by our tests."], "structure": {"cell": {"a": 10.171, "b": 6.001, "c": 12.987, "beta": 99.45}, "sites": [["Ca", "4e", 0, 0.1219, 0.25], ["Ca", "8f", 0.0753, 0.2466, 0.0055], ["Ca", "8f", 0.1513, 0.4084, 0.7157], ["Ge", "8f", 0.2199, 0.3731, 0.4201], ["N", "8f", 0.0495, 0.4587, 0.3707], ["N", "8f", 0.1522, 0.0286, 0.6553], ["N", "8f", 0.2284, 0.0482, 0.4363]], "relaxed_in": "r²SCAN", "before_relaxation": {"source": "a calculated one from the Materials Project", "space_group": "C2/c", "cell": {"a": 10.286, "b": 6.024, "c": 13.109, "beta": 98.99}, "sites": [["Ca", "4e", 0, 0.1207, 0.25], ["Ca", "8f", 0.0785, 0.249, 0.0073], ["Ca", "8f", 0.1505, 0.4094, 0.715], ["Ge", "8f", 0.2191, 0.3717, 0.4192], ["N", "8f", 0.0488, 0.456, 0.3705], ["N", "8f", 0.1541, 0.0281, 0.6575], ["N", "8f", 0.2308, 0.0446, 0.4376]]}}, "values": {"formation_energy_eV_per_atom": -0.923, "energy_above_hull_meV_per_atom": 14, "cohesive_energy_eV_per_atom": 4.53, "band_gap_eV": 2.53, "gap_is_direct": false, "least_direct_gap_eV": 2.7, "density_g_per_cm3": 3.65, "volume_Å3_per_atom": 15.04, "magnetic_order": "none", "dimensions_of_bonding": 3, "is_polar": false, "nearest_neighbours_Å": {"Ge–N": 1.82, "Ca–N": 2.3}, "neighbours": {"Ca1": "6 N (2 at 2.31, 2 at 2.56 and 2 at 3.10 Å)", "Ca2": "6 N (5 at 2.47 to 2.71 and 1 at 3.14 Å) and 2 Ge at 3.02 and 3.10 Å [1 more N at 3.51 Å]", "Ca3": "5 N at 2.30 to 2.54 Å", "Ge": "4 N at 1.82 to 1.96 Å and 1 Ge at 2.54 Å [GeN₄ tetrahedron, angles 98 to 116°]", "N1": "1 Ge at 1.82 Å and 5 Ca at 2.30 to 2.56 Å", "N2": "1 Ge at 1.85 Å and 5 Ca (4 at 2.31 to 2.57 and 1 at 3.14 Å)", "N3": "2 Ge at 1.91 and 1.96 Å (82° apart) and 4 Ca (3 at 2.50 to 2.71 and 1 at 3.10 Å)"}, "shortest_distances_of_other_pairs_Å": {"Ca–Ge": 2.9, "Ca–Ca": 3.28}, "lowest_mixture_of_other_formulas": [{"formula": "Ca4GeN4", "space_group": "P2_1/c", "share_of_atoms": 0.692, "formation_energy_eV_per_atom": -0.992, "structure_is_from": "the Materials Project"}, {"formula": "CaGeN2", "space_group": "Pca2_1", "share_of_atoms": 0.308, "formation_energy_eV_per_atom": -0.807, "structure_is_from": "our own calculations"}], "energy_above_that_mixture_meV_per_atom": 12}, "notes_on_the_results": {"notes": ["Through its 6 N, Ca1 shares edges with 8 Ca and 2 Ge, and corners with 6 Ca (Ca–N–Ca 99 to 171°) and 4 Ge. Through its 6 N, Ca2 shares edges with 7 Ca and 2 Ge, and corners with 8 Ca (Ca–N–Ca 109 to 172°) and 4 Ge. Through its 5 N, Ca3 shares edges with 5 Ca and 2 Ge, and corners with 9 Ca (Ca–N–Ca 96 to 172°) and 2 Ge. Through its 4 N, Ge shares edges with 5 Ca and 1 Ge, and corners with 8 Ca.", "The crystal lies 14 meV per atom above another structure of this formula, one built by analogy with a form of Ca₅Si₂N₆, in space group C2/m. That structure has a formation energy of −0.936 eV per atom and 14.9 Å³ per atom, and is listed with 26 atoms in its primitive cell. On its own mesh of k-points, that structure's gap is 2.7 eV in r²SCAN.", "No moments survive from a start with parallel spins.", "The band gap is indirect, from the zone-boundary point k = (1, 0, 0) to Γ. The least direct gap lies at Γ. Here k is in the reciprocal axes of the conventional cell."]}, "run_times": {"relaxation_and_ground_state": ["The learned potential PET-MAD, first guess at the structure, which DFT may not use (26 atoms): 14 s on 4 vCPUs (Intel Xeon).", "r²SCAN single point, 2 runs (26 atoms): 13 s (30 k-points, spin-polarised) and 14 s (120 k-points) on 16 vCPUs (AMD EPYC).", "r²SCAN relaxation (26 atoms, 30 k-points, 6 steps): 13 s on 16 vCPUs (AMD EPYC).", "r²SCAN single point with band energies (26 atoms, 24 k-points, bands at 64 k-points): 17 s on 16 vCPUs (AMD EPYC).", "r²SCAN single point with band energies (26 atoms, 24 k-points, bands at 10 k-points): 20 s on 4 vCPUs (AMD EPYC).", "Together these used 17 vCPU-minutes."]}}